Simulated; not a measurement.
{"formula": "Zr3Au4Ga2", "space_group": "C2/m", "property": "Mössbauer parameters", "of": {"nucleus": "197Au"}, "method": {"name": "r²SCAN", "program": "dft", "known_error": "Those of linear gold(I) were 11 to 38% too small, and those of square-planar gold(III) up to 1.9 mm/s off, most of all where the measured one is near zero. These runs use the DFT code's usual PAW data, as the ground state did."}, "notes": ["The hyperfine field rests on the calculated magnetic order, leaves out its orbital and dipolar parts, which can be as large, and isn't given as a value. It has hardly been tested at this nucleus, and may be several times off.", "Spin–orbit coupling is left out, which can move the gradients at and beside Au. In our tests it moved some heavy elements' by next to nothing, and Bi's in Bi₂Se₃ by over half.", "The gradients are those of the magnetic state, whose order, uneven filling of the orbitals or slight distortion can give a site a gradient or an asymmetry that the structure's symmetry forbids.", "The line was fitted to shifts from −1.47 to +2.45 mm/s, so one outside that range may be further off."], "caution": "The crystal's structure or ground state is in some doubt; see the notes after the results.", "structure": {"cell": {"a": 9.982, "b": 4.576, "c": 8.462, "beta": 122.08}, "sites": [["Zr", "2a", 0, 0, 0], ["Zr", "4i", 0.3363, 0, 0.3303], ["Au", "4i", 0.0653, 0, 0.3916], ["Au", "4i", 0.287, 0, 0.9426], ["Ga", "4i", 0.3888, 0, 0.7194]], "relaxed_in": "r²SCAN", "starting_structure": "a calculated one from the Alexandria database"}, "values": {"sites": {"Au1": {"isomer_shift_mm_per_s": null, "quadrupole_splitting_mm_per_s": 2.63, "Vzz_1e21_V_per_m2": 24.4, "asymmetry": 0.32, "Vzz_axis": "at 88° to its shortest bond (to Ga)", "contact_hyperfine_field_T": null}, "Au2": {"isomer_shift_mm_per_s": null, "quadrupole_splitting_mm_per_s": 2.98, "Vzz_1e21_V_per_m2": 27.7, "asymmetry": 0.28, "Vzz_axis": "at 89° to its shortest bond (to Ga)", "contact_hyperfine_field_T": null}}}, "ground_state": {"method": "r²SCAN", "program": "dft", "energy_above_hull_meV_per_atom": 43, "magnetic_order": "ferrimagnetic", "kind_of_order_is_decided_in_this_method": false}, "notes_on_the_results": {"notes": ["The parameters are for atoms at rest. Velocities are for the γ ray of 77.3 keV. The splitting has the sign of eQVzz, for the ground level's tabulated quadrupole moment Q of +547 mb (Stone, IAEA, INDC(NDS)-0833, 2021). A site's number counts its element's sites in the structure's order.", "At Au1 the isomer shift comes out as +3.88 mm/s.", "At Au1 the calculation gives a contact hyperfine field of size 3.1 T.", "At Au2 the isomer shift comes out as +4.03 mm/s.", "At Au2 the calculation gives a contact hyperfine field of size 4.4 T.", "By Löwdin's projections in the DFT code, Au1's d orbitals hold 9.53 electrons, and dxy + dx²−y² − (dxz + dyz)/2 − dz² is −0.06, with z along the axis of Vzz; Au2's d orbitals hold 9.54 electrons, and dxy + dx²−y² − (dxz + dyz)/2 − dz² is −0.05, with z along the axis of Vzz. These counts move charge from anions to cations, so they compare only between sites with like neighbours, and to about 0.03 electron. A positive imbalance makes Vzz more positive, but uneven p orbitals, which aren't counted, often outweigh it.", "The isomer shift is against a source in Pt, from the density at the nucleus by a straight line that is fitted to the measured shifts of 12 sites. It misses those by nearly a fifth of their range, so the shift isn't given as a value.", "The remaining notes are on the crystal's structure and ground state.", "The magnetic order is undecided, since the lowest states are too close to rank with confidence. DFT often gives a metal weak moments that the real one lacks, so this one's may not be real."]}, "run_times": {"this_property": ["r²SCAN single point with electric field gradients (9 atoms, 2,592 k-points, spin-polarised): 4.6 min on 16 vCPUs (Intel Xeon).", "r²SCAN single point with electric field gradients on a coarser k-mesh as a check (9 atoms, 1,176 k-points, spin-polarised): 77 s on 16 vCPUs (Intel Xeon).", "r²SCAN single point (9 atoms, 576 k-points, spin-polarised): 60 s on 16 vCPUs (AMD EPYC).", "Together these used 1.8 vCPU-hours."]}}